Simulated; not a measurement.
{"series": "Cr_Mo in monolayer MoS₂", "what_changes": "the biaxial strain", "about": "These values are gathered from the members' own records, and the series may have further members that aren't given here. A pair of members is compared in the methods that have both. The methods disagree on it if two put it in opposite orders, each by more than any stated margin, and it's otherwise too close to tell if one is within that margin. Signs are counted likewise. A percentage is null where the mean size is within the margin. Agreement between methods doesn't show that they're right.", "quantities": [{"quantity": "the neutral defect's formation energy, with every element from its own phase, in eV", "methods_and_checks": ["Plane-wave DFT, of single defects or pairs in free-standing monolayers, in cells of 72 to 252 sites at Γ, with no spin–orbit coupling. Each charge's lowest shape and spin was searched for, and charged cells are corrected to a lone defect. HSE06, r²SCAN+rVV10 and rev-vdW-DF2 are relaxed on their own lattices. The screened hybrid, whose exact exchange follows the sheet's screening, is a single point on HSE06's structure. X_Y is X on a site of Y, v a vacancy, ad an adatom and i an interstitial. The levels missed their lab check, by about 15% of the gap against 12 that were measured on substrates, and ordered those no better than chance. HSE06's type of doping was right in 24 of 26 cases. No formation energy was checked against a measurement."], "members": [{"member": "-2%", "note": "Its reservoir is a metal that HSE06 suits poorly.", "HSE06": 1.76, "r²SCAN+rVV10": 0.97, "rev-vdW-DF2": 0.62}, {"member": "0%", "note": "Its reservoir is a metal that HSE06 suits poorly.", "HSE06": 1.83, "r²SCAN+rVV10": 1.13, "rev-vdW-DF2": 0.77}, {"member": "+2%", "note": "Its reservoir is a metal that HSE06 suits poorly.", "HSE06": 1.82, "r²SCAN+rVV10": 1.22, "rev-vdW-DF2": 0.9}, {"member": "+4%", "note": "Its reservoir is a metal that HSE06 suits poorly.", "HSE06": 1.71, "r²SCAN+rVV10": 1.23, "rev-vdW-DF2": 1.0}], "agreement": {"margin": 0.1, "all methods": {"on_each_member's_sign": {"agree": 4, "disagree": 0}, "on_each_pair's_order": {"agree": 0, "disagree": 1, "too_close_to_tell": 5}}, "r²SCAN+rVV10 against HSE06": {"on_each_member's_sign": {"agree": 4, "disagree": 0}, "on_each_pair's_order": {"agree": 0, "disagree": 0, "too_close_to_tell": 6}, "mean_difference": -0.643, "mean_absolute_difference_as_percent_of_the_mean_size": 36.1, "mean_absolute_difference_in_changes_between_members_as_percent_of_their_mean_size": null}, "rev-vdW-DF2 against HSE06": {"on_each_member's_sign": {"agree": 4, "disagree": 0}, "on_each_pair's_order": {"agree": 0, "disagree": 1, "too_close_to_tell": 5}, "mean_difference": -0.958, "mean_absolute_difference_as_percent_of_the_mean_size": 53.8, "mean_absolute_difference_in_changes_between_members_as_percent_of_their_mean_size": null}}}, {"quantity": "the (+1/0) level, in eV above the middle of each method's own gap", "methods_and_checks": ["Plane-wave DFT, of single defects or pairs in free-standing monolayers, in cells of 72 to 252 sites at Γ, with no spin–orbit coupling. Each charge's lowest shape and spin was searched for, and charged cells are corrected to a lone defect. HSE06, r²SCAN+rVV10 and rev-vdW-DF2 are relaxed on their own lattices. The screened hybrid, whose exact exchange follows the sheet's screening, is a single point on HSE06's structure. X_Y is X on a site of Y, v a vacancy, ad an adatom and i an interstitial. The levels missed their lab check, by about 15% of the gap against 12 that were measured on substrates, and ordered those no better than chance. HSE06's type of doping was right in 24 of 26 cases. No formation energy was checked against a measurement."], "members": [{"member": "-2%", "note": "HSE06's gap is 2.50 eV.", "HSE06": -1.45, "screened hybrid": -1.44}, {"member": "0%", "note": "HSE06's gap is 2.22 eV.", "HSE06": -1.25, "screened hybrid": -1.25, "r²SCAN+rVV10": -1.16}, {"member": "+2%", "note": "HSE06's gap is 1.75 eV.", "HSE06": -1.09, "screened hybrid": -1.06}, {"member": "+4%", "note": "No such level was found in or near the gap."}], "agreement": {"margin": 0.1, "all methods": {"on_each_member's_sign": {"agree": 3, "disagree": 0}, "on_each_pair's_order": {"agree": 3, "disagree": 0}}, "screened hybrid against HSE06": {"on_each_member's_sign": {"agree": 3, "disagree": 0}, "on_each_pair's_order": {"agree": 3, "disagree": 0}, "mean_difference": 0.0133, "mean_absolute_difference_as_percent_of_the_mean_size": 1.1, "mean_absolute_difference_in_changes_between_members_as_percent_of_their_mean_size": 8.3}}}, {"quantity": "the (0/-1) level, in eV above the middle of each method's own gap", "methods_and_checks": ["Plane-wave DFT, of single defects or pairs in free-standing monolayers, in cells of 72 to 252 sites at Γ, with no spin–orbit coupling. Each charge's lowest shape and spin was searched for, and charged cells are corrected to a lone defect. HSE06, r²SCAN+rVV10 and rev-vdW-DF2 are relaxed on their own lattices. The screened hybrid, whose exact exchange follows the sheet's screening, is a single point on HSE06's structure. X_Y is X on a site of Y, v a vacancy, ad an adatom and i an interstitial. The levels missed their lab check, by about 15% of the gap against 12 that were measured on substrates, and ordered those no better than chance. HSE06's type of doping was right in 24 of 26 cases. No formation energy was checked against a measurement."], "members": [{"member": "-2%", "note": "HSE06's gap is 2.50 eV.", "HSE06": 0.62, "screened hybrid": 0.77, "r²SCAN+rVV10": 0.85, "rev-vdW-DF2": 1.07}, {"member": "0%", "note": "HSE06's gap is 2.22 eV.", "HSE06": 0.67, "screened hybrid": 0.77, "r²SCAN+rVV10": 0.79, "rev-vdW-DF2": 0.99}, {"member": "+2%", "note": "HSE06's gap is 1.75 eV.", "HSE06": 0.62, "screened hybrid": 0.68, "r²SCAN+rVV10": 0.66, "rev-vdW-DF2": 0.83}, {"member": "+4%", "note": "HSE06's gap is 1.29 eV.", "HSE06": 0.55, "screened hybrid": 0.6, "r²SCAN+rVV10": 0.54, "rev-vdW-DF2": 0.64}], "agreement": {"margin": 0.1, "all methods": {"on_each_member's_sign": {"agree": 4, "disagree": 0}, "on_each_pair's_order": {"agree": 1, "disagree": 0, "too_close_to_tell": 5}}, "screened hybrid against HSE06": {"on_each_member's_sign": {"agree": 4, "disagree": 0}, "on_each_pair's_order": {"agree": 1, "disagree": 0, "too_close_to_tell": 5}, "mean_difference": 0.09, "mean_absolute_difference_as_percent_of_the_mean_size": 14.6, "mean_absolute_difference_in_changes_between_members_as_percent_of_their_mean_size": null}, "r²SCAN+rVV10 against HSE06": {"on_each_member's_sign": {"agree": 4, "disagree": 0}, "on_each_pair's_order": {"agree": 1, "disagree": 0, "too_close_to_tell": 5}, "mean_difference": 0.095, "mean_absolute_difference_as_percent_of_the_mean_size": 16.3, "mean_absolute_difference_in_changes_between_members_as_percent_of_their_mean_size": null}, "rev-vdW-DF2 against HSE06": {"on_each_member's_sign": {"agree": 4, "disagree": 0}, "on_each_pair's_order": {"agree": 1, "disagree": 0, "too_close_to_tell": 5}, "mean_difference": 0.267, "mean_absolute_difference_as_percent_of_the_mean_size": 43.5, "mean_absolute_difference_in_changes_between_members_as_percent_of_their_mean_size": null}}}]}